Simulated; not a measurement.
{"formula": "LaYS2F2", "space_group": "P4mm", "property": "band gap under pressure", "method": {"name": "r²SCAN, from cells of slightly less and more volume with the shape and atoms relaxed, at 0 K", "program": "dft", "known_error": "In our tests of r²SCAN on nine mostly stiff crystals without moments, the gap's dE/d ln V was on average 1.0 eV from the measured one and its dE/dP 7 meV per GPa, though a soft crystal's error per GPa can be many times that."}, "notes": ["The remaining notes are on the crystal's structure and ground state.", "The gap in r²SCAN is typically 20 to 30% too narrow, by our tests."], "values": {"gap_slope_with_pressure_meV_per_GPa": -22.7, "gap_slope_with_log_volume_eV": 2.39, "least_direct_gap_slope_with_log_volume_eV": 2.39, "hydrostatic_bulk_modulus_GPa": 105}, "structure": {"cell": {"a": 3.919, "c": 6.918}, "sites": [["La", "1a", 0, 0, 0], ["Y", "1b", 0.5, 0.5, 0.4581], ["S", "1a", 0, 0, 0.5713], ["S", "1b", 0.5, 0.5, 0.8659], ["F", "2c", 0.5, 0, 0.2359]], "relaxed_in": "r²SCAN", "starting_structure": "a calculated one from the Open Quantum Materials Database"}, "ground_state": {"method": "r²SCAN", "program": "dft", "energy_above_hull_meV_per_atom": 32, "band_gap_eV": 1.78, "magnetic_order": "none"}, "notes_on_the_results": {"notes": ["With 2% less and more volume (steps of 0.02 in ln V), and the shape and atoms relaxed, the pressure changes by +2.20 and −2.01 GPa, which is a bulk modulus of 105 GPa. Each 1% of volume changes a by 0.32% and c by 0.35%.", "The r²SCAN gap changes by −50 meV when squeezed and by +46 meV when stretched, so dE/d ln V is 2.39 eV and dE/dP is −22.7 meV per GPa.", "The gap stays direct, so the least direct gap has nearly the same slope."]}, "run_times": {"this_property": ["r²SCAN relaxation in a fixed cell, 5 runs (6 atoms, 384 k-points): from 15 s (2 steps) to 24 s (4 steps) on 4 vCPUs (AMD EPYC), summing to 93 s.", "r²SCAN single point with band energies, 3 runs (6 atoms, 96 k-points, bands at 43 k-points): 9 to 10 s each on 4 vCPUs (AMD EPYC), summing to 28 s.", "Together these used 8.1 vCPU-minutes."]}}